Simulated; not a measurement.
{"series": "XPS lines: F on the dangling bonds in a stack of SiO₂ on strained Si₀.₇₅Ge₀.₂₅(110)", "what_changes": "the site. The atom with the hole differs too, as each member says", "about": "These values are gathered from the members' own records, and the series may have further members that aren't given here. A pair of members is compared in the methods that have both. The methods disagree on it if two put it in opposite orders, each by more than any stated margin, and it's otherwise too close to tell if one is within that margin. Signs are counted likewise. A percentage is null where the mean size is within the margin. Agreement between methods doesn't show that they're right.", "quantities": [{"quantity": "the added atom's F 1s binding energy from the valence edge of Si₀.₇₅Ge₀.₂₅, in eV, with the defect in charge 0", "methods_and_checks": ["XPS binding energies by ΔSCF in VASP 6.6.1, with plane waves to 420 eV and PAW potentials, in the screened hybrid HSE06, the meta-GGA r²SCAN and the GGA PBEsol, each self-consistent. A binding energy is the total energy with one core electron taken from one atom, less the ground state's, with the atoms held. The valence electrons relax about the hole. The hole is spherical and has no spin, and the other core electrons are frozen, so there are no multiplets, spin–orbit splittings, satellites or widths. The structures were relaxed beforehand in our DFT code's HSE06. The runs have the one k-point (¼, ¼, ¼). The electron leaves the cell, and the hole's periodic images are removed by this study's own solution of Komsa and Pasquarello's model, with the layers' calculated optical permittivities. That leaves a lone hole at its nearest interface, with the thick layer on each side going on for ever, and with any layer of under 8.5 Å between them as it is. No layer has free carriers. The defect has the lowest form that a search found near its site, from starts that were built by rule or proposed by learned potentials. It's named as it was built, and its bonds show what it became. Only a few of the added and near atoms have a hole. Most near ones were picked for a bond to an added atom or for the largest change of their potential in our DFT code, so they aren't typical. Each charge has the spin that a search for lower electronic states found in our DFT code, and keeps it with the hole. Of the charges that stayed at the defect, those given are up to three that HSE06 has lowest as the Fermi level crosses the gap of Si₀.₇₅Ge₀.₂₅, with the one at its top, and the neutral one of a bare O vacancy. None under −4 was tried, and those over +4 only for some impurities and added protons. The defect's own images are removed by that model too, with static permittivities, and its cell is lined up with the clean stack at the far atoms. Each binding energy is calculated as a difference from the same line in a gas, and put on an absolute scale by the measured F 1s at 694.23 eV in HF (as given in Huang, J. Chem. Theory Comput., 20, 7990, 2024). A shift uses no measured value. The valence edge of Si₀.₇₅Ge₀.₂₅ is its bulk's, at the layer's middle in the clean stack, in each functional's own bands, and a crystal's includes spin–orbit coupling. Its distance from this cell's last filled level is our DFT code's, with r²SCAN's for PBEsol. A measurement from the Fermi level is higher by that level's height over the edge. Against measurements, this study's HSE06 values (r²SCAN's at metals) were off on average by 0.32 eV (28.4%) in 55 shifts of atoms at interfaces or defects (with the right sign in 50 of the 51 of 0.3 eV or more), 0.33 eV (12.1%) in 16 shifts between layers (with the right sign in 16 of the 16 of 0.3 eV or more) and 0.42 eV (42% of a typical shift of 1 eV) in 38 lines counted from another element's or from a metal's Fermi level. Our marks are 25% with nine right signs in ten for each of the first two groups, and 0.5 eV for the third. By those, the first misses. Without GeO₂'s values, whose miss led us to change Ge's PAW file, the first group was 0.29 eV (26.6%) off, and the first misses. 49 more measured values have no calculated one. A measured peak's assignment to a bonding is itself often inferred, and some were measured on another shell, as Ga's and Ge's 3d. As a test of the frozen core, HSE06's shifts between gas molecules were set against all-electron ΔSCF in PySCF: F 1s was, on average over 9 shifts, 0.05 eV (3%) off, mostly too large. Each value is one atom's, in one small model, and atoms of one bonding differ by a few tenths of an eV in a glass. The core is frozen but for the hole."], "members": [{"member": "a dangling bond on Si, backed by three Si (a centre of the Pb family), with F (built at H121), 0.3 Å into the Si₀.₇₅Ge₀.₂₅ from interface 1: F232, added, with bonds to one Si", "HSE06": 685.1, "r²SCAN": 685.43, "PBEsol": 685.48}, {"member": "a dangling bond on Si, backed by three Si (a centre of the Pb family), with F (built at H124), 0.1 Å into the Si₀.₇₅Ge₀.₂₅ from interface 2: F232, added, with bonds to one Si", "HSE06": 684.72, "r²SCAN": 685.07, "PBEsol": 685.16}, {"member": "a dangling bond on Si, backed by two O and one Si, with F (built at H123), 1.7 Å into the amorphous SiO₂ from interface 1: F232, added, with bonds to one Si", "HSE06": 685.72, "r²SCAN": 686.07, "PBEsol": 686.13}, {"member": "a dangling bond on Si, backed by two Si and one Ge, with F (built at H125), 0.3 Å into the Si₀.₇₅Ge₀.₂₅ from interface 2: F232, added, with bonds to one Si", "HSE06": 684.83, "r²SCAN": 685.2, "PBEsol": 685.25}], "agreement": {"margin": 0.1, "all methods": {"on_each_member's_sign": {"agree": 4, "disagree": 0}, "on_each_pair's_order": {"agree": 5, "disagree": 0, "too_close_to_tell": 1}}, "r²SCAN against HSE06": {"on_each_member's_sign": {"agree": 4, "disagree": 0}, "on_each_pair's_order": {"agree": 6, "disagree": 0}, "mean_difference": 0.35, "mean_absolute_difference_as_percent_of_the_mean_size": 0.1, "mean_absolute_difference_in_changes_between_members_as_percent_of_their_mean_size": 3.7}, "PBEsol against HSE06": {"on_each_member's_sign": {"agree": 4, "disagree": 0}, "on_each_pair's_order": {"agree": 5, "disagree": 0, "too_close_to_tell": 1}, "mean_difference": 0.412, "mean_absolute_difference_as_percent_of_the_mean_size": 0.1, "mean_absolute_difference_in_changes_between_members_as_percent_of_their_mean_size": 5.8}}}, {"quantity": "the change that the defect makes in an atom's O 1s binding energy, in eV, with the defect in charge 0", "methods_and_checks": ["XPS binding energies by ΔSCF in VASP 6.6.1, with plane waves to 420 eV and PAW potentials, in the screened hybrid HSE06, the meta-GGA r²SCAN and the GGA PBEsol, each self-consistent. A binding energy is the total energy with one core electron taken from one atom, less the ground state's, with the atoms held. The valence electrons relax about the hole. The hole is spherical and has no spin, and the other core electrons are frozen, so there are no multiplets, spin–orbit splittings, satellites or widths. The structures were relaxed beforehand in our DFT code's HSE06. The runs have the one k-point (¼, ¼, ¼). The electron leaves the cell, and the hole's periodic images are removed by this study's own solution of Komsa and Pasquarello's model, with the layers' calculated optical permittivities. That leaves a lone hole at its nearest interface, with the thick layer on each side going on for ever, and with any layer of under 8.5 Å between them as it is. No layer has free carriers. The defect has the lowest form that a search found near its site, from starts that were built by rule or proposed by learned potentials. It's named as it was built, and its bonds show what it became. Only a few of the added and near atoms have a hole. Most near ones were picked for a bond to an added atom or for the largest change of their potential in our DFT code, so they aren't typical. Each charge has the spin that a search for lower electronic states found in our DFT code, and keeps it with the hole. Of the charges that stayed at the defect, those given are up to three that HSE06 has lowest as the Fermi level crosses the gap of Si₀.₇₅Ge₀.₂₅, with the one at its top, and the neutral one of a bare O vacancy. None under −4 was tried, and those over +4 only for some impurities and added protons. The defect's own images are removed by that model too, with static permittivities, and its cell is lined up with the clean stack at the far atoms. Each binding energy is calculated as a difference from the same line in a gas, and put on an absolute scale by the measured O 1s at 539.9 eV in H₂O (as given in Huang, J. Chem. Theory Comput., 20, 7990, 2024). A shift uses no measured value. The valence edge of Si₀.₇₅Ge₀.₂₅ is its bulk's, at the layer's middle in the clean stack, in each functional's own bands, and a crystal's includes spin–orbit coupling. Its distance from this cell's last filled level is our DFT code's, with r²SCAN's for PBEsol. A measurement from the Fermi level is higher by that level's height over the edge. Against measurements, this study's HSE06 values (r²SCAN's at metals) were off on average by 0.32 eV (28.4%) in 55 shifts of atoms at interfaces or defects (with the right sign in 50 of the 51 of 0.3 eV or more), 0.33 eV (12.1%) in 16 shifts between layers (with the right sign in 16 of the 16 of 0.3 eV or more) and 0.42 eV (42% of a typical shift of 1 eV) in 38 lines counted from another element's or from a metal's Fermi level. Our marks are 25% with nine right signs in ten for each of the first two groups, and 0.5 eV for the third. By those, the first misses. Without GeO₂'s values, whose miss led us to change Ge's PAW file, the first group was 0.29 eV (26.6%) off, and the first misses. 49 more measured values have no calculated one. A measured peak's assignment to a bonding is itself often inferred, and some were measured on another shell, as Ga's and Ge's 3d. Of the shifts in the first two groups, O's 12 were 0.50 eV (32.1%) off. As a test of the frozen core, HSE06's shifts between gas molecules were set against all-electron ΔSCF in PySCF: O 1s was, on average over 15 shifts, 0.02 eV (1%) off. Each value is one atom's, in one small model, and atoms of one bonding differ by a few tenths of an eV in a glass. The core is frozen but for the hole."], "members": [{"member": "a dangling bond on Si, backed by three Si (a centre of the Pb family), with F (built at H121), 0.3 Å into the Si₀.₇₅Ge₀.₂₅ from interface 1: O223, 3.8 Å from the defect's centre, with bonds to two Si", "HSE06": -0.08, "r²SCAN": -0.07, "PBEsol": -0.07}, {"member": "a dangling bond on Si, backed by three Si (a centre of the Pb family), with F (built at H124), 0.1 Å into the Si₀.₇₅Ge₀.₂₅ from interface 2: O169, 3.3 Å from the defect's centre, with bonds to two Si", "HSE06": -0.08, "r²SCAN": -0.07, "PBEsol": -0.07}, {"member": "a dangling bond on Si, backed by two O and one Si, with F (built at H123), 1.7 Å into the amorphous SiO₂ from interface 1: O189, 2.0 Å from the defect's centre, with bonds to two Si", "HSE06": 0.21, "r²SCAN": 0.2, "PBEsol": 0.18}, {"member": "a dangling bond on Si, backed by two Si and one Ge, with F (built at H125), 0.3 Å into the Si₀.₇₅Ge₀.₂₅ from interface 2: O174, 3.3 Å from the defect's centre, with bonds to two Si", "HSE06": -0.08, "r²SCAN": -0.07, "PBEsol": -0.07}], "agreement": {"margin": 0.1, "all methods": {"on_each_member's_sign": {"agree": 1, "disagree": 0, "too_close_to_tell": 3}, "on_each_pair's_order": {"agree": 3, "disagree": 0, "too_close_to_tell": 3}}, "r²SCAN against HSE06": {"on_each_member's_sign": {"agree": 1, "disagree": 0, "too_close_to_tell": 3}, "on_each_pair's_order": {"agree": 3, "disagree": 0, "too_close_to_tell": 3}, "mean_difference": 0.005, "mean_absolute_difference_as_percent_of_the_mean_size": 8.9, "mean_absolute_difference_in_changes_between_members_as_percent_of_their_mean_size": 6.9}, "PBEsol against HSE06": {"on_each_member's_sign": {"agree": 1, "disagree": 0, "too_close_to_tell": 3}, "on_each_pair's_order": {"agree": 3, "disagree": 0, "too_close_to_tell": 3}, "mean_difference": 0.0, "mean_absolute_difference_as_percent_of_the_mean_size": 13.3, "mean_absolute_difference_in_changes_between_members_as_percent_of_their_mean_size": 13.8}}}, {"quantity": "the change that the defect makes in an atom's Si 2p binding energy, in eV, with the defect in charge 0", "methods_and_checks": ["XPS binding energies by ΔSCF in VASP 6.6.1, with plane waves to 420 eV and PAW potentials, in the screened hybrid HSE06, the meta-GGA r²SCAN and the GGA PBEsol, each self-consistent. A binding energy is the total energy with one core electron taken from one atom, less the ground state's, with the atoms held. The valence electrons relax about the hole. The hole is spherical and has no spin, and the other core electrons are frozen, so there are no multiplets, spin–orbit splittings, satellites or widths. The structures were relaxed beforehand in our DFT code's HSE06. The runs have the one k-point (¼, ¼, ¼). The electron leaves the cell, and the hole's periodic images are removed by this study's own solution of Komsa and Pasquarello's model, with the layers' calculated optical permittivities. That leaves a lone hole at its nearest interface, with the thick layer on each side going on for ever, and with any layer of under 8.5 Å between them as it is. No layer has free carriers. The defect has the lowest form that a search found near its site, from starts that were built by rule or proposed by learned potentials. It's named as it was built, and its bonds show what it became. Only a few of the added and near atoms have a hole. Most near ones were picked for a bond to an added atom or for the largest change of their potential in our DFT code, so they aren't typical. Each charge has the spin that a search for lower electronic states found in our DFT code, and keeps it with the hole. Of the charges that stayed at the defect, those given are up to three that HSE06 has lowest as the Fermi level crosses the gap of Si₀.₇₅Ge₀.₂₅, with the one at its top, and the neutral one of a bare O vacancy. None under −4 was tried, and those over +4 only for some impurities and added protons. The defect's own images are removed by that model too, with static permittivities, and its cell is lined up with the clean stack at the far atoms. Each binding energy is calculated as a difference from the same line in a gas, and put on an absolute scale by the measured Si 2p at 107.3 eV in SiH₄ (as given in Ozaki, arXiv:1607.05544, 2016). A shift uses no measured value. The valence edge of Si₀.₇₅Ge₀.₂₅ is its bulk's, at the layer's middle in the clean stack, in each functional's own bands, and a crystal's includes spin–orbit coupling. Its distance from this cell's last filled level is our DFT code's, with r²SCAN's for PBEsol. A measurement from the Fermi level is higher by that level's height over the edge. Against measurements, this study's HSE06 values (r²SCAN's at metals) were off on average by 0.32 eV (28.4%) in 55 shifts of atoms at interfaces or defects (with the right sign in 50 of the 51 of 0.3 eV or more), 0.33 eV (12.1%) in 16 shifts between layers (with the right sign in 16 of the 16 of 0.3 eV or more) and 0.42 eV (42% of a typical shift of 1 eV) in 38 lines counted from another element's or from a metal's Fermi level. Our marks are 25% with nine right signs in ten for each of the first two groups, and 0.5 eV for the third. By those, the first misses. Without GeO₂'s values, whose miss led us to change Ge's PAW file, the first group was 0.29 eV (26.6%) off, and the first misses. 49 more measured values have no calculated one. A measured peak's assignment to a bonding is itself often inferred, and some were measured on another shell, as Ga's and Ge's 3d. Of the shifts in the first two groups, Si's 36 were 0.20 eV (10.8%) off. As a test of the frozen core, HSE06's shifts between gas molecules were set against all-electron ΔSCF in PySCF: Si 2p was, on average over 5 shifts, 0.26 eV (12%) too large. Each value is one atom's, in one small model, and atoms of one bonding differ by a few tenths of an eV in a glass. The core is frozen but for the hole."], "members": [{"member": "a dangling bond on Si, backed by three Si (a centre of the Pb family), with F (built at H121), 0.3 Å into the Si₀.₇₅Ge₀.₂₅ from interface 1: Si110, bonded to the added F, with bonds to three Si and one F", "HSE06": 0.98, "r²SCAN": 0.95, "PBEsol": 0.87}, {"member": "a dangling bond on Si, backed by three Si (a centre of the Pb family), with F (built at H124), 0.1 Å into the Si₀.₇₅Ge₀.₂₅ from interface 2: Si8, bonded to the added F, with bonds to three Si and one F", "HSE06": 1.03, "r²SCAN": 1.01, "PBEsol": 0.92}, {"member": "a dangling bond on Si, backed by two O and one Si, with F (built at H123), 1.7 Å into the amorphous SiO₂ from interface 1: Si122, bonded to the added F, with bonds to two O, one F and one Si", "HSE06": 0.85, "r²SCAN": 0.84, "PBEsol": 0.77}, {"member": "a dangling bond on Si, backed by two Si and one Ge, with F (built at H125), 0.3 Å into the Si₀.₇₅Ge₀.₂₅ from interface 2: Si2, bonded to the added F, with bonds to two Si, one F and one Ge", "HSE06": 1.03, "r²SCAN": 1.01, "PBEsol": 0.93}], "agreement": {"margin": 0.1, "all methods": {"on_each_member's_sign": {"agree": 4, "disagree": 0}, "on_each_pair's_order": {"agree": 2, "disagree": 0, "too_close_to_tell": 4}}, "r²SCAN against HSE06": {"on_each_member's_sign": {"agree": 4, "disagree": 0}, "on_each_pair's_order": {"agree": 3, "disagree": 0, "too_close_to_tell": 3}, "mean_difference": -0.02, "mean_absolute_difference_as_percent_of_the_mean_size": 2.1, "mean_absolute_difference_in_changes_between_members_as_percent_of_their_mean_size": null}, "PBEsol against HSE06": {"on_each_member's_sign": {"agree": 4, "disagree": 0}, "on_each_pair's_order": {"agree": 2, "disagree": 0, "too_close_to_tell": 4}, "mean_difference": -0.1, "mean_absolute_difference_as_percent_of_the_mean_size": 10.3, "mean_absolute_difference_in_changes_between_members_as_percent_of_their_mean_size": null}}}]}